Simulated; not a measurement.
{"formula": "SrZnOTe", "space_group": "P6_3mc", "property": "second-order optical susceptibility", "method": {"name": "r²SCAN perturbation theory to third order, for the electrons at low frequency with the ions held", "program": "The DFT code, with our own scripts for the figures over directions", "known_error": "In our tests on 17 crystals with gaps over 1.5 eV in r²SCAN, a main entry was typically 15% from the one measured with infrared light and at worst 3 times it, in NaNO₂, and small entries were far rougher."}, "notes": ["The response has local fields but no excitons, and keeps r²SCAN's own gap, which is about 2.5 eV on its k-mesh, though a mesh can miss the band edges.", "d is half of χ⁽²⁾, in Voigt's notation with x along a and z along c. Symmetry, and Kleinman's at low frequency, gives the entries that aren't listed, and all change sign in the inverted crystal.", "A powder's d is Kurtz and Perry's root mean square over orientations, which ignores phase matching. The largest d is a size, without its sign.", "r²SCAN can make the gap of an oxide of Zn far too narrow and the electrons' response too large, as in our tests it made ZnO's d₃₃ three times what Zu et al. (arXiv:2304.14532) measured.", "The values leave out spin–orbit coupling.", "The remaining notes are on the crystal's structure and ground state.", "The gap of an oxide of Zn, Cd, In or tetravalent Sn in r²SCAN is often half the real one.", "With spin–orbit coupling a gap in r²SCAN is usually too narrow, so it needn't be nearer the real one than the gap without."], "structure": {"cell": {"a": 4.185, "c": 12.374}, "sites": [["Sr", "2b", "1/3", "2/3", 0], ["Zn", "2a", 0, 0, 0.1993], ["O", "2a", 0, 0, 0.0463], ["Te", "2b", "1/3", "2/3", 0.2878]], "relaxed_in": "r²SCAN", "starting_structure": "a calculated one, made by putting other elements into a structure from the Materials Project or the Crystallography Open Database and relaxing it with the learned potential PET-OMat"}, "values": {"powder_d_pm_per_V": 4.15, "largest_d_with_pump_and_harmonic_polarised_alike_pm_per_V": 7.03, "light_polarised_for_that_d": "along c", "d_pm_per_V": {"d33": -7.03, "d31": -2.16}, "refractive_indices_for_light_polarised": {"across c": 2.433, "along c": 2.126}, "miller_ratio_pm_per_V": 0.047}, "ground_state": {"method": "r²SCAN", "program": "dft", "energy_above_hull_meV_per_atom": 12, "magnetic_order": "none"}, "notes_on_the_results": {"notes": ["Miller's ratio is the powder's d over the cube of the mean linear susceptibility. The run bounds its own numerical error at 0.01 pm/V in an entry of d."]}, "run_times": {"this_property": ["r²SCAN DFPT Raman tensors and χ⁽²⁾ with their ground state (8 atoms, 72 k-points, 400-point k-mesh for the density and further k-points of its own for the field's response): 1.7 min on 16 vCPUs (AMD EPYC)."]}}